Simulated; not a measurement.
{"formula": "Co2NbSn", "space_group": "Fm-3m", "property": "orbital make-up of the electronic states", "method": {"name": "r²SCAN, with Löwdin's projections of the states", "program": "our DFT code", "known_error": "In our tests on 61 crystals, our DFT code and VASP agreed within 0.05 eV on a centre and 1 point on a share nine times in ten, but another choice of orbitals often changes a share by 10 to 60% of itself, and typically moves a centre by 0.1 eV, or by 0.3 for an early metal's d and 0.7 for a metal's p."}, "notes": ["Our DFT code projects the states on free atoms' orbitals, made orthogonal by Löwdin's method, and our own script averages over energy, so counts and shares are approximate.", "A shell's centre is the mean energy of the middle 80% of its filled states, over all its element's atoms, and its marks are the means around their 10% and 90% points. Its count includes its share of the bonds, so a formally empty shell has one too.", "Energies are from the Fermi level, and states are counted down to −12 eV, or −17 for Nb 4d, Sn 5s and Sn 5p. A shell may have gaps between its marks, so its centre is a mean and needn't be a level. Weight in a distant band can pull a mark far out, and the centre too.", "Densities of states are of both spins, and are converged to about 5%, except beside narrow peaks and in dips. Those at the Fermi level are averaged over about 0.1 eV, so beside a steep edge they take in its tail.", "The rest of the states lies in shells that aren't named, such as most elements' outer s, or in no orbital, as between the atoms. Most metals' empty p shells aren't projected on, so their neighbours' counts and shares take in part of that weight.", "These states are calculated without spin–orbit coupling, which would split Sn 5p.", "The remaining notes are on the crystal's structure and ground state.", "r²SCAN puts the magnetic metals Cr, Fe and Co too low in energy beside many of their compounds, so one that has been made can seem unstable, most of all where that element is among its competing phases.", "r²SCAN can give a metal moments that are too large, or that the real one lacks, and can choose the wrong order."], "values": {"filled_shells": {"Co 3d": {"electrons_per_atom": 7.9, "centre_eV": -2.97, "lower_mark_eV": -4.7, "upper_mark_eV": -1.6}, "Nb 4d": {"electrons_per_atom": 4.5, "centre_eV": -3.41, "lower_mark_eV": -6.4, "upper_mark_eV": -0.9}, "Sn 5s": {"electrons_per_atom": 1.3, "centre_eV": -9.68, "lower_mark_eV": -10.8, "upper_mark_eV": -6.2}, "Sn 5p": {"electrons_per_atom": 3.1, "centre_eV": -4.81, "lower_mark_eV": -6.7, "upper_mark_eV": -2.1}}, "states_at_the_fermi_level_per_eV_per_atom": 0.35, "mean_states_per_eV_per_atom_in_ranges_from_the_fermi_level": {"−1.5 to 0 eV": 0.34, "−0.3 to 0 eV": 0.26, "0 to 0.3 eV": 0.61, "0 to 1.5 eV": 1.18}, "shares_at_the_fermi_level_percent": {"Nb 4d": 73, "Co 3d": 18, "Sn 5p": 5, "the rest": 5}, "states_at_the_fermi_level_per_eV_per_atom_of_its_element": {"Co 3d": 0.12, "Nb 4d": 1.01, "Sn 5s": 0.006, "Sn 5p": 0.067}}, "structure": {"cell": {"a": 6.161}, "sites": [["Co", "8c", 0.25, 0.25, 0.25], ["Nb", "4a", 0, 0, 0], ["Sn", "4b", 0.5, 0.5, 0.5]], "relaxed_in": "r²SCAN", "starting_structure": "a calculated one from the Open Quantum Materials Database"}, "ground_state": {"method": "r²SCAN", "program": "our DFT code", "energy_above_hull_meV_per_atom": 95, "magnetic_order": "ferromagnetic"}, "notes_on_the_results": {"notes": ["Within 1.5 eV of the Fermi level the density of states, per eV and atom and averaged over about 0.1 eV, is highest (2.67) at +0.60 eV. It stays above half of that from +0.48 to +0.88 eV. Within 1.5 eV of the Fermi level it is lowest (0.13) at −0.90 eV.", "The remaining notes are on the crystal's structure and ground state.", "The crystal's relaxation began in space group Pmma with 16 atoms in the primitive cell, and ended within 0.03 Å of the higher symmetry of space group Fm-3m."]}, "run_times": {"this_property": ["Our DFT code, r²SCAN single point with density of states (16 atoms, 192 k-points, 1,320-point k-mesh for the density of states, spin-polarised): 2.5 min on 16 vCPUs (AMD EPYC)."]}}